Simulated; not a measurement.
{"formula": "CaZnF4", "space_group": "I4_1/a", "property": "lattice thermal conductivity", "of": {"temperature_K": 600}, "method": {"name": "the phonons' Boltzmann equation with three-phonon, four-phonon and isotope scattering, and wave-like tunnelling between branches, on forces from r²SCAN", "program": "The DFT code, phono3py 4.13 and FourPhonon 1.3, with our own scripts for the force constants", "known_error": "In our tests near 300 K, some in PBEsol, crystals that were too anharmonic for this method or had imaginary modes came out at 0.3 to 4 times the measured value."}, "notes": ["Wavevectors q are in the reciprocal axes of the conventional cell.", "The remaining notes are on the crystal's structure and ground state.", "The gap of a halide in r²SCAN is typically 25 to 35% too narrow, by our tests."], "caution": "Some of these results are doubtful; see the notes after them.", "values": {"conductivity_W_per_m_K": null}, "structure": {"origin_choice": 2, "cell": {"a": 5.256, "c": 10.988}, "sites": [["Ca", "4a", 0, 0.25, 0.125], ["Zn", "4b", 0, 0.25, 0.625], ["F", "16f", 0.1795, 0.0095, 0.2857]], "relaxed_in": "r²SCAN", "starting_structure": "a measured one from the Crystallography Open Database"}, "ground_state": {"method": "r²SCAN", "program": "dft", "energy_above_hull_meV_per_atom": 13, "magnetic_order": "none"}, "notes_on_the_results": {"notes": ["The conductivity isn't settled, since in displacements as large as thermal motion's at 600 K the cubic forces are 33.7% of the harmonic ones, and we trust force constants of the lattice at rest only up to 30%. The fitted force constants give no imaginary phonon.", "Its phonons' widths are on average 15.2% of their frequencies, counting none as over 100%, where we trust this perturbation theory only up to 8%. The solution itself came to 1.36 W/(m K), as a mean over directions. That and the figures below may be far off, and count as no values. In our tests, crystals that were too anharmonic mostly came out at 0.4 to 0.9 times their measured conductivities, but CuI at 4 times. The force constants were fitted to the forces in 118 randomly displaced supercells, with Born charges found by perturbation theory with r²SCAN.", "By direction, the solution came to 1.43 W/(m K) in the plane of a and b, and 1.22 along c.", "The heat capacity is 3.15 MJ/(m³ K). In displacements as large as classical thermal motion's, the cubic forces are 34% of the harmonic ones. The strongest bonds set that figure, which says little of a loosely held atom. Over all the modes, most of which carry little heat, the phonons' widths are on average 15.2% of their frequencies. Four-phonon collisions make 33% of the scattering of those that carry the heat.", "Half of the heat is carried by phonons below 66 cm⁻¹, and nine tenths below 259, in a spectrum that reaches 522. Half is carried by free paths of over 1.1 nm, in modes that hold 2.3% of the heat capacity. Half is carried by phonons that are faster than 2.4 km/s, and half by those that live longer than 0.44 ps. These medians follow whichever modes still carry the heat, so more scattering can raise them.", "By frequency, in steps of 50 cm⁻¹ from zero, the shares of the heat are 42, 21, 12, 8, 6, 6 and 2%, with 3% above 350. By branch, counted from the lowest at each wavevector, the first 6 carry 21, 21, 15, 4, 4 and 3%, and the other 30 together 32%.", "These are the 8 modes with the largest shares of the heat on this mesh of 810 wavevectors, each with its number of equivalent wavevectors, its frequency, speed and lifetime, and their joint share: branch 3 at q = (1/9, 0, 0), ×4, 40 cm⁻¹, 5.7 km/s, 2.9 ps, 4.1%; branch 1 at q = (1/9, 0, 0), ×4, 8 cm⁻¹, 5.3 km/s, 3.0 ps, 3.7%; branch 2 at q = (1/9, 0, 1/5), ×8, 29 cm⁻¹, 3.0 km/s, 5.8 ps, 3.7%; branch 3 at q = (0, 0, 1/5), ×2, 33 cm⁻¹, 5.2 km/s, 5.8 ps, 2.8%; branch 2 at q = (1/9, 1/9, 0), ×4, 28 cm⁻¹, 4.2 km/s, 3.7 ps, 2.3%; branch 2 at q = (1/9, 1/9, 1/5), ×8, 34 cm⁻¹, 2.8 km/s, 3.4 ps, 1.7%; branch 3 at q = (1/9, 0, 1/5), ×8, 48 cm⁻¹, 5.0 km/s, 0.96 ps, 1.7%; branch 2 at q = (1/9, 0, 0), ×4, 17 cm⁻¹, 2.5 km/s, 6.3 ps, 1.7%. The modes nearest Γ also stand for the longer waves that the mesh misses, so their shares, and those of the lowest frequencies, depend on the mesh. The four-phonon rates are sampled at random, so the lifetime and share of a mode that is scattered mostly that way can be far off.", "It would be 29% higher without four-phonon scattering, the same with one isotope of each element, and the same by relaxation times, which treat every collision as resisting the flow. Tunnelling between modes gives 56% of it, or 0.76 W/(m K), which is left out of the shares of the heat above. Our own correction for the longest sound waves, which phono3py's mesh samples poorly, gives 5% of the conductivity. In grains of 100 nm, whose walls scatter every phonon, it is 1.33 W/(m K), or 98% as much. Of the heat in those grains, tunnelling aside, half is carried below 73 cm⁻¹ and nine tenths below 264, and the lowest three branches carry 54%. With the bulk crystal's tunnelling, the conductivity within such a grain is 1.40 W/(m K) along a, 1.40 along b and 1.19 along c. Tunnelling isn't calculated again for the mean values without four-phonon scattering, with one isotope of each element and in grains, but is held at 0.76 W/(m K).", "By the fitted force constants, the lowest optical mode at Γ is 78 cm⁻¹, with 64% of its kinetic energy on Zn and 31% on F; and the lowest mode of the waves that double the cell, at q = (1/2, 0, 1/2), is 31 cm⁻¹, with 47% of its kinetic energy on F, 41% on Zn and 13% on Ca. Under 40 cm⁻¹ the fit can be off by tens of cm⁻¹, and can hide a weak instability.", "At 600 K its phonons are strongly damped. Heat then also shifts their frequencies, which is left out, and can change the value by a third or more.", "A separate calculation of its harmonic spectrum, by frozen waves, found no imaginary mode at its own wavevectors.", "The remaining notes are on the crystal's structure and ground state.", "Learned potentials relaxed some other structures of this formula and put them higher, and DFT didn't calculate them, so one may still be lower."]}, "run_times": {"this_property": ["Drawing of randomly displaced supercells: 3 s on 4 vCPUs (AMD EPYC).", "r²SCAN single point, 98 runs: from 7 s (36 atoms, 4 k-points) to 31 s (48 atoms, 2×2×2 k-mesh) on 4 vCPUs (AMD EPYC), summing to 30 min.", "r²SCAN single point, 24 runs: from 7 s (60 atoms, 6 k-points) to 18 s (60 atoms, 12 k-points) on 16 vCPUs, summing to 3.9 min.", "r²SCAN DFPT permittivity and Born charges with their ground state (12 atoms, 75 k-points, further k-points of its own for the field's response): 8 s on 16 vCPUs (AMD EPYC).", "phono3py and FourPhonon, phonon Boltzmann transport with three-phonon scattering and randomly sampled four-phonon processes, after a fit of force constants to given forces (12 atoms, 810 three-phonon q-points): 3.5 min on 16 vCPUs (Intel Xeon).", "Together these used 4.0 vCPU-hours."]}}